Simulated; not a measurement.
{"formula": "HfMnIn5", "space_group": "P4/mmm", "property": "electric field gradients and quadrupole couplings", "method": {"name": "r²SCAN", "program": "dft", "known_error": "In our tests on 74 crystals, none a known magnet or with a U, 83 quadrupole couplings lay typically 10% from the measured ones, but small ones can be far off, and in four salts with nearly degenerate d orbitals Fe's Mössbauer splittings were mostly 1.6 to 3 times too large."}, "notes": ["The gradients are for atoms at rest. Vzz is the tensor's principal value of largest size. A coupling is the size of eQVzz/h, for the isotope's tabulated quadrupole moment Q (Stone, IAEA, INDC(NDS)-0833, 2021). A site's number counts its element's sites in the structure's order.", "Spin–orbit coupling is left out, which can move the gradients at and beside Hf and In. In our tests it moved some heavy elements' by next to nothing, and Bi's in Bi₂Se₃ by over half.", "The gradients are those of the magnetic state, whose order, uneven filling of the orbitals or slight distortion can give a site a gradient or an asymmetry that the structure's symmetry forbids. Where it makes a site's atoms differ, the largest is given. An NQR line leaves out the hyperfine field of that order, which would split it.", "The remaining notes are on the crystal's structure and ground state.", "r²SCAN can give a metal moments that are too large, or that the real one lacks, and can choose the wrong order."], "caution": "Some of these results are doubtful; see the notes after them.", "values": {"sites": {"Hf": {"Vzz_1e21_V_per_m2": -8.25, "asymmetry": 0.0, "isotope": "177Hf", "quadrupole_coupling_size_MHz": 673, "highest_NQR_line_MHz": 144}, "Mn": {"Vzz_1e21_V_per_m2": 0.94, "asymmetry": 0.0, "isotope": "55Mn", "quadrupole_coupling_size_MHz": 7.48, "highest_NQR_line_MHz": 2.25}, "In1": {"Vzz_1e21_V_per_m2": 9.25, "asymmetry": 0.0, "Vzz_axis": "along c", "isotope": "115In", "quadrupole_coupling_size_MHz": 173, "highest_NQR_line_MHz": 28.8}, "In2": {"Vzz_1e21_V_per_m2": 17.3, "asymmetry": 0.48, "Vzz_axis": "at right angles to c", "isotope": "115In", "quadrupole_coupling_size_MHz": 323, "highest_NQR_line_MHz": 52.8}}}, "structure": {"cell": {"a": 4.614, "c": 7.288}, "sites": [["Hf", "1a", 0, 0, 0], ["Mn", "1b", 0, 0, 0.5], ["In", "1c", 0.5, 0.5, 0], ["In", "4i", 0, 0.5, 0.2923]], "relaxed_in": "r²SCAN", "starting_structure": "a guess, made by putting other elements into a known structure and scaling its cell"}, "ground_state": {"method": "r²SCAN", "program": "dft", "energy_above_hull_meV_per_atom": 73, "magnetic_order": "antiferromagnetic"}, "notes_on_the_results": {"notes": ["By Löwdin's projections, In1's p orbital along the axis of Vzz holds 0.60 electrons, and the two across it 0.74 each on average; In2's p orbital along the axis of Vzz holds 0.56 electrons, and the two across it 0.80 each on average. These counts move charge from anions to cations, so they compare only between sites with like neighbours, and to about 0.03 electron. In our tests such counts followed large changes of a gradient, but not always those of about 10%.", "At Hf and Mn, a coarser mesh of k-points may change the gradient by up to a quarter, or by 0.04 × 10²¹ V/m² where it is small."]}, "run_times": {"this_property": ["r²SCAN single point with electric field gradients, 2 runs (14 atoms, spin-polarised): 20 s (288 k-points) and 26 s (600 k-points) on 16 vCPUs (AMD EPYC).", "r²SCAN single point (14 atoms, 288 k-points, spin-polarised): 25 s on 16 vCPUs (AMD EPYC).", "Together these used 19 vCPU-minutes."]}}